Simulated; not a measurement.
{"series": "A molecule breaks one of a surface atom's bonds (the proton's relay: none; the surface: Si₀.₅Ge₀.₅(100)-(2×1), with one Cl on each dimer atom; the site: 1; the bond: to *Ge (a back bond); the atom's end groups: Cl₂; the atom's bonds to the solid: 2; the earlier steps: 1 × Cl₂)", "what_changes": "the etchant", "about": "These values are gathered from the members' own records, and the series may have further members that aren't given here. A pair of members is compared in the methods that have both. The methods disagree on it if two put it in opposite orders, each by more than any stated margin, and it's otherwise too close to tell if one is within that margin. Signs are counted likewise. A percentage is null where the mean size is within the margin. Agreement between methods doesn't show that they're right.", "quantities": [{"quantity": "the adsorption energy, in eV", "methods_and_checks": ["Plane-wave PAW DFT on slabs in the DFT code, with no zero-point terms. A learned potential proposed the structures, r²SCAN+rVV10 converged them, and any other method is a single point on those. Where 17 saddles from the same search were set against experiments, mostly for small molecules on silicon and metals, r²SCAN+rVV10's energy from the gas was off by 0.38 eV on average (70% of their mean size), and too low in 16. Against seven measured activation energies of eliminations from silanes, halodisilanes and germanes in the gas, r²SCAN+rVV10 with zero-point terms was off by 0.18 eV on average (8%), and missed our mark on the changes between like reactions (0.28 eV off, or about 100% of their mean size). On those molecules ωB97M-V (7%) and CCSD(T) (5%) met our marks. The highest step of one atom's removal didn't predict the measured activation energies of eight whole etches of Si and SiO₂, and missed our mark. Three of those, all by halogens or their atoms, had a stage for which no path to a stable product was found, and the other five were off by 0.8 eV on average (about 80%). RPBE has no dispersion term, so can put a state that dispersion binds, as it does a large adsorbed molecule, far too high. The methods' agreement is therefore also counted without it."], "members": [{"member": "Cl₂", "note": "Its own record lists a doubt. A search for the etchant's first reaction there has a record of its own. Its layer is crowded, and the value includes that strain or its relief.", "r²SCAN+rVV10": -0.2, "HSE06-D3(BJ)": -0.21, "rev-vdW-DF2": -0.18, "RPBE": 0.13, "ωB97M-V": -0.2}, {"member": "HCl", "note": "Its own record lists a doubt. Its layer is crowded, and the value includes that strain or its relief.", "r²SCAN+rVV10": -0.18, "HSE06-D3(BJ)": -0.19, "rev-vdW-DF2": -0.16, "RPBE": 0.06, "ωB97M-V": -0.18}], "agreement": {"margin": 0.03, "all methods but RPBE": {"on_each_member's_sign": {"agree": 2, "disagree": 0}, "on_each_pair's_order": {"agree": 0, "disagree": 0, "too_close_to_tell": 1}}, "all methods": {"on_each_member's_sign": {"agree": 0, "disagree": 2}, "on_each_pair's_order": {"agree": 0, "disagree": 0, "too_close_to_tell": 1}}, "HSE06-D3(BJ) against r²SCAN+rVV10": {"on_each_member's_sign": {"agree": 2, "disagree": 0}, "on_each_pair's_order": {"agree": 0, "disagree": 0, "too_close_to_tell": 1}, "mean_difference": -0.01, "mean_absolute_difference_as_percent_of_the_mean_size": 5.3, "mean_absolute_difference_in_changes_between_members_as_percent_of_their_mean_size": null}, "rev-vdW-DF2 against r²SCAN+rVV10": {"on_each_member's_sign": {"agree": 2, "disagree": 0}, "on_each_pair's_order": {"agree": 0, "disagree": 0, "too_close_to_tell": 1}, "mean_difference": 0.02, "mean_absolute_difference_as_percent_of_the_mean_size": 10.5, "mean_absolute_difference_in_changes_between_members_as_percent_of_their_mean_size": null}, "ωB97M-V against r²SCAN+rVV10": {"on_each_member's_sign": {"agree": 2, "disagree": 0}, "on_each_pair's_order": {"agree": 0, "disagree": 0, "too_close_to_tell": 1}, "mean_difference": 0.0, "mean_absolute_difference_as_percent_of_the_mean_size": 0.0, "mean_absolute_difference_in_changes_between_members_as_percent_of_their_mean_size": null}, "RPBE against r²SCAN+rVV10": {"on_each_member's_sign": {"agree": 0, "disagree": 2}, "on_each_pair's_order": {"agree": 0, "disagree": 0, "too_close_to_tell": 1}, "mean_difference": 0.285, "mean_absolute_difference_as_percent_of_the_mean_size": 150.0, "mean_absolute_difference_in_changes_between_members_as_percent_of_their_mean_size": null}}}, {"quantity": "the reaction energy, in eV", "methods_and_checks": ["Plane-wave PAW DFT on slabs in the DFT code, with no zero-point terms. A learned potential proposed the structures, r²SCAN+rVV10 converged them, and any other method is a single point on those. Where 17 saddles from the same search were set against experiments, mostly for small molecules on silicon and metals, r²SCAN+rVV10's energy from the gas was off by 0.38 eV on average (70% of their mean size), and too low in 16. Against seven measured activation energies of eliminations from silanes, halodisilanes and germanes in the gas, r²SCAN+rVV10 with zero-point terms was off by 0.18 eV on average (8%), and missed our mark on the changes between like reactions (0.28 eV off, or about 100% of their mean size). On those molecules ωB97M-V (7%) and CCSD(T) (5%) met our marks. The highest step of one atom's removal didn't predict the measured activation energies of eight whole etches of Si and SiO₂, and missed our mark. Three of those, all by halogens or their atoms, had a stage for which no path to a stable product was found, and the other five were off by 0.8 eV on average (about 80%). RPBE has no dispersion term, so can put a state that dispersion binds, as it does a large adsorbed molecule, far too high. The methods' agreement is therefore also counted without it."], "members": [{"member": "Cl₂", "note": "Its own record lists a doubt. A search for the etchant's first reaction there has a record of its own. Its layer is crowded, and the value includes that strain or its relief. It's to the lowest product found. The first search's product gives -1.85 eV in r²SCAN+rVV10. The lowest product also has Si49–Cl82 formed, which its energy includes.", "r²SCAN+rVV10": -2.27, "HSE06-D3(BJ)": -2.15, "rev-vdW-DF2": -1.96, "RPBE": -0.89, "ωB97M-V": -2.47}, {"member": "HCl", "note": "Its own record lists a doubt. Its layer is crowded, and the value includes that strain or its relief.", "r²SCAN+rVV10": -0.69, "HSE06-D3(BJ)": -0.61, "rev-vdW-DF2": -0.4, "RPBE": 0.29, "ωB97M-V": -0.91}], "agreement": {"margin": 0.03, "all methods but RPBE": {"on_each_member's_sign": {"agree": 2, "disagree": 0}, "on_each_pair's_order": {"agree": 1, "disagree": 0}}, "all methods": {"on_each_member's_sign": {"agree": 1, "disagree": 1}, "on_each_pair's_order": {"agree": 1, "disagree": 0}}, "HSE06-D3(BJ) against r²SCAN+rVV10": {"on_each_member's_sign": {"agree": 2, "disagree": 0}, "on_each_pair's_order": {"agree": 1, "disagree": 0}, "mean_difference": 0.1, "mean_absolute_difference_as_percent_of_the_mean_size": 6.8, "mean_absolute_difference_in_changes_between_members_as_percent_of_their_mean_size": 2.5}, "rev-vdW-DF2 against r²SCAN+rVV10": {"on_each_member's_sign": {"agree": 2, "disagree": 0}, "on_each_pair's_order": {"agree": 1, "disagree": 0}, "mean_difference": 0.3, "mean_absolute_difference_as_percent_of_the_mean_size": 20.3, "mean_absolute_difference_in_changes_between_members_as_percent_of_their_mean_size": 1.3}, "ωB97M-V against r²SCAN+rVV10": {"on_each_member's_sign": {"agree": 2, "disagree": 0}, "on_each_pair's_order": {"agree": 1, "disagree": 0}, "mean_difference": -0.21, "mean_absolute_difference_as_percent_of_the_mean_size": 14.2, "mean_absolute_difference_in_changes_between_members_as_percent_of_their_mean_size": 1.3}, "RPBE against r²SCAN+rVV10": {"on_each_member's_sign": {"agree": 1, "disagree": 1}, "on_each_pair's_order": {"agree": 1, "disagree": 0}, "mean_difference": 1.18, "mean_absolute_difference_as_percent_of_the_mean_size": 79.7, "mean_absolute_difference_in_changes_between_members_as_percent_of_their_mean_size": 25.3}}}]}